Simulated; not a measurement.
{"material": "La₂Ni₃ on 6H-SiC(000-1)", "family": "contacts to silicon carbide", "design": {"semiconductor": "6H-SiC", "face": "(000-1)", "contact": "La2Ni3"}, "name": "La₂Ni₃ on 6H-SiC(000-1)", "semiconductor": "6H-SiC", "semiconductor_face": "(000-1)", "contact": "La2Ni3", "contact_structure": "relaxed from COD 1540869", "contact_space_group": "Cmce", "spin": "none, so any magnetic order is left out", "terminating_element": null, "segregated_element": null, "method": "Periodic cells of alternating semiconductor and contact, each with two interfaces and its own orientation of the contact, which takes the strain. The learned potential PET-MAD chose each cell's endings and arrangement. Our DFT code then relaxed all but the semiconductor's middle in r²SCAN (PAW, 480 eV). A barrier joins r²SCAN's Fermi level to the bulk's HSE06 band edges through the electrostatic potential in that middle, with spin–orbit coupling in the valence edge. It is the named face's, and the interface energy is the mean of that face's and the opposite one's. The interface energy is against the bulk semiconductor and the strained contact, whose strain energy is the learned potential's, at the chemical potentials given, which are in the middle of any range that is left free, and against the pure element for any added atoms. That with no reservoir has each cell at the potentials that favour it least, of those that the two crystals allow. A relaxation has settled once its forces are under 0.12 eV/Å and the next step promises under 0.03 eV, or once they are under 0.35 eV/Å and two steps have gained under 0.03 eV.", "check_against_measurements": {"summary": "This method failed its comparison with measurements on such contacts. Against 8 published barriers of cleanly laid or reacted contacts on bare 6H-SiC, it was 0.39 eV off (root mean square), and 0.18 eV too high on average. Seven more, on oxygen-covered 3C-SiC, were 0.71 eV too low. Over all 15, the difference between two contacts was 0.51 eV off, which is worse than the 0.41 eV of predicting none, and had the right sign in only 12 of 23 pairs that differ by 0.2 eV or more. Most compounds, and interface energies, are unchecked. The calculated gaps are 0.11 to 0.14 eV under the measured ones in Hara's thesis (Kyoto University). So these values are this method's, and aren't known to be a real contact's.", "properties": {}}, "notes": ["with one cell, the barrier is that of the arrangement found, and another search could give a different one", "on this polar face the barrier is rough, as the potential's slope in the semiconductor's middle is followed in a straight line to the face", "every interface is clean and at 0 K; the search lets the outer 3 to 4 Å of each crystal mix, which for a reactive metal can take up most or all of the contact, as that may be only 11 Å thick", "the search is short and can miss the lowest arrangement, and the barriers have no image lowering or band bending", "the k-mesh is shifted to leave out the zone's centre, so states at a band's very edge aren't sampled; a negative barrier means that the Fermi level lies in the band, and its size is rough", "VASP supplied the band edges' small steps from the k-mesh to the true extrema, and the spin–orbit shift", "the search could add or remove outer atoms, so the element that meets the contact needn't be the one that usually ends this face"], "electron_barrier_eV": 0.96, "hole_barrier_eV": 1.95, "hse06_band_gap_eV": 2.91, "interface_energy_J_per_m2": 0.86, "interface_energy_with_no_reservoir_J_per_m2": 1.3, "values_are": "means over the cells", "cells_without_a_result": 0, "barrier_standard_error_eV": 0.27, "barrier_standard_error_is": "from the 0.27 eV by which such a contact's cells usually scatter", "chemical_potentials_against_the_elements_eV": {"Si": -0.36, "C": -0.36, "La": -0.34, "Ni": -0.23}, "cells": [{"contact_face": "(010)", "contact_strains_percent": [0.9, -7.0], "area_angstrom2": 73.8, "formula": "C72La24Ni38Si82", "electron_barrier_eV": 0.96, "hole_barrier_eV": 1.95, "interface_energy_J_per_m2": 0.86, "rough_electron_barrier_at_the_opposite_face_eV": 0.94, "k_mesh": [4, 4, 1], "largest_force_eV_per_angstrom": 0.102, "relaxation_settled": true, "thickest_mixed_layer_angstrom": 0.9, "contact_atoms": 62, "contact_atoms_over_3.6_angstrom_from_the_semiconductors": 38, "structure_from_the_learned_potential": {"lattice_angstrom": [[9.23, 0.0, 0.0], [4.615, 7.993, 0.0], [-3.698, -1.988, 37.339]], "species": ["Ni", "Ni", "Ni", "Ni", "La", "La", "La", "La", "La", "La", "La", "La", "Si", "Ni", "Ni", "Ni", "Ni", "Ni", "Si", "Si", "Si", "Si", "Si", "Si", "Si", "Si", "Si", "C", "C", "C", "C", "C", "C", "C", "C", "C", "Si", "Si", "Si", "Si", "Si", "Si", "Si", "Si", "Si", "C", "C", "C", "C", "C", "C", "C", "C", "C", "Si", "Si", "Si", "Si", "Si", "Si", "Si", "Si", "Si", "C", "C", "C", "C", "C", "C", "C", "C", "C", "Si", "Si", "Si", "Si", "Si", "Si", "Si", "Si", "Si", "C", "C", "C", "C", "C", "C", "C", "C", "C", "Si", "Si", "Si", "Si", "Si", "Si", "Si", "Si", "Si", "C", "C", "C", "C", "C", "C", "C", "C", "C", "Si", "Si", "Si", "Si", "Si", "Si", "Si", "Si", "Si", "C", "C", "C", "C", "C", "C", "C", "C", "C", "Si", "Si", "Si", "Si", "Si", "Si", "Si", "Si", "Si", "C", "C", "C", "C", "C", "C", "C", "C", "C", "Si", "Si", "Si", "Si", "Si", "Si", "Si", "Si", "Si", "C", "C", "C", "C", "C", "C", "C", "C", "C", "Ni", "Si", "Si", "Si", "Si", "Si", "Si", "Si", "Si", "Si", "Ni", "Ni", "Ni", "Ni", "Ni", "Ni", "Ni", "Ni", "La", "La", "La", "La", "La", "La", "La", "La", "Ni", "Ni", "Ni", "Ni", "Ni", "Ni", "Ni", "Ni", "Ni", "Ni", "Ni", "Ni", "La", "La", "La", "La", "La", "La", "La", "La", "Ni", "Ni", "Ni", "Ni", "Ni", "Ni", "Ni", "Ni"], "cartesian_positions_angstrom": [[9.4, 5.305, -15.858], [10.604, 3.314, -15.759], [2.443, 1.289, -15.515], [8.219, 7.279, -15.493], [11.115, 7.713, -15.468], [5.104, 6.887, -15.25], [4.347, 3.696, -14.782], [7.963, 2.861, -14.758], [10.839, 5.314, -13.361], [1.444, 1.304, -13.013], [7.584, 5.892, -13.085], [4.761, 0.98, -12.94], [12.537, 7.697, -12.804], [7.665, 1.836, -12.243], [4.743, 6.023, -12.096], [6.032, 3.642, -11.941], [3.272, 3.533, -11.893], [9.186, 3.669, -11.827], [9.245, 7.055, -10.505], [6.121, 7.088, -10.465], [12.311, 7.115, -10.429], [3.102, 1.79, -10.389], [6.207, 1.822, -10.368], [9.148, 1.803, -10.358], [10.777, 4.405, -10.35], [7.666, 4.422, -10.331], [4.63, 4.469, -10.314], [1.514, 0.902, -9.872], [4.648, 0.868, -9.855], [7.679, 6.225, -9.831], [10.782, 6.202, -9.817], [4.603, 6.246, -9.739], [3.09, 3.549, -9.708], [7.68, 0.867, -9.707], [9.219, 3.55, -9.679], [6.147, 3.564, -9.676], [4.628, 0.882, -7.912], [1.53, 0.894, -7.912], [7.688, 6.222, -7.904], [10.773, 6.215, -7.894], [4.614, 6.228, -7.854], [3.082, 3.55, -7.839], [7.688, 0.886, -7.835], [9.227, 3.556, -7.825], [6.153, 3.554, -7.816], [3.076, 0.008, -7.303], [9.228, 5.344, -7.262], [10.762, 7.984, -7.26], [1.54, 2.657, -7.252], [0.009, 0.008, -7.252], [4.616, 2.649, -7.246], [12.306, 5.333, -7.248], [6.156, 5.342, -7.25], [7.691, 2.663, -7.224], [0.006, 0.004, -5.348], [1.54, 2.659, -5.348], [3.076, 5.332, -5.347], [3.077, 0.003, -5.371], [4.616, 2.657, -5.345], [6.157, 5.335, -5.348], [6.149, -0.003, -5.354], [7.692, 2.664, -5.335], [9.229, 5.337, -5.354], [7.69, 0.884, -4.723], [9.233, 3.556, -4.725], [10.767, 6.217, -4.723], [1.543, 0.886, -4.725], [3.077, 3.552, -4.725], [4.616, 6.219, -4.724], [4.613, 0.883, -4.727], [6.152, 3.555, -4.722], [7.693, 6.224, -4.728], [7.692, 0.888, -2.831], [9.23, 3.553, -2.831], [10.768, 6.217, -2.831], [1.538, 0.888, -2.831], [3.077, 3.553, -2.831], [4.615, 6.217, -2.831], [4.615, 0.888, -2.831], [6.153, 3.553, -2.831], [7.692, 6.217, -2.831], [6.153, 1.776, -2.204], [7.692, 4.441, -2.204], [9.23, 7.105, -2.204], [9.23, 1.776, -2.204], [10.768, 4.441, -2.204], [12.307, 7.105, -2.204], [3.077, 1.776, -2.204], [4.615, 4.441, -2.204], [6.153, 7.105, -2.204], [6.153, 1.776, -0.317], [7.692, 4.441, -0.317], [9.23, 7.105, -0.317], [9.23, 1.776, -0.317], [10.768, 4.441, -0.317], [12.307, 7.105, -0.317], [3.077, 1.776, -0.317], [4.615, 4.441, -0.317], [6.153, 7.105, -0.317], [0.0, 0.0, 0.307], [1.538, 2.664, 0.307], [3.077, 5.329, 0.307], [3.077, 0.0, 0.307], [4.615, 2.664, 0.307], [6.153, 5.329, 0.307], [6.153, 0.0, 0.307], [7.692, 2.664, 0.307], [9.23, 5.329, 0.307], [0.0, 0.0, 2.2], [1.538, 2.664, 2.2], [3.077, 5.329, 2.2], [3.077, 0.0, 2.2], [4.615, 2.664, 2.2], [6.153, 5.329, 2.2], [6.153, 0.0, 2.2], [7.692, 2.664, 2.2], [9.23, 5.329, 2.2], [6.153, 1.776, 2.831], [7.692, 4.441, 2.831], [9.23, 7.105, 2.831], [9.23, 1.776, 2.831], [10.768, 4.441, 2.831], [12.307, 7.105, 2.831], [3.077, 1.776, 2.831], [4.615, 4.441, 2.831], [6.153, 7.105, 2.831], [6.145, 1.777, 4.702], [7.69, 4.439, 4.721], [9.228, 7.097, 4.712], [9.239, 1.779, 4.71], [10.772, 4.432, 4.719], [12.311, 7.094, 4.703], [3.079, 1.779, 4.722], [4.611, 4.439, 4.721], [6.151, 7.11, 4.726], [7.691, 0.887, 5.282], [9.235, 3.547, 5.361], [10.774, 6.207, 5.334], [1.549, 0.901, 5.377], [3.076, 3.549, 5.382], [4.616, 6.21, 5.362], [4.609, 0.877, 5.342], [6.147, 3.552, 5.345], [7.685, 6.221, 5.358], [7.687, 0.892, 7.126], [6.145, 3.546, 7.229], [4.613, 0.863, 7.221], [10.777, 6.202, 7.206], [9.215, 3.551, 7.254], [7.672, 6.216, 7.245], [4.617, 6.208, 7.256], [3.085, 3.552, 7.287], [1.527, 0.895, 7.279], [9.196, 0.007, 7.774], [6.177, -0.011, 7.769], [4.634, 2.626, 7.852], [7.671, 2.644, 7.803], [9.227, 5.345, 7.825], [12.31, 5.337, 7.898], [6.155, 5.31, 7.902], [7.7, 7.988, 7.948], [10.759, 2.71, 7.978], [2.217, 1.381, 9.579], [9.115, 0.284, 9.617], [6.397, 0.185, 9.606], [4.692, 2.35, 9.727], [7.555, 2.34, 9.672], [9.25, 5.442, 9.721], [12.183, 5.371, 9.801], [6.321, 5.322, 9.818], [7.873, 7.473, 9.901], [10.532, 3.331, 9.92], [5.911, 7.349, 11.02], [3.261, 3.39, 11.036], [8.493, 3.798, 10.976], [9.812, 7.141, 11.075], [12.389, 7.222, 11.122], [6.023, 3.479, 11.119], [4.61, 5.361, 11.396], [6.431, 1.255, 11.671], [9.476, 1.628, 12.294], [3.637, 1.134, 12.482], [10.843, 4.992, 12.588], [7.543, 5.806, 12.614], [4.966, 7.009, 14.237], [7.392, 3.023, 14.237], [10.822, 7.861, 14.292], [4.227, 3.738, 14.258], [2.209, 1.38, 14.963], [9.166, 5.378, 15.088], [10.358, 3.392, 14.894], [7.957, 7.369, 15.11], [11.557, 5.421, 15.698], [4.472, 1.399, 15.915], [9.061, 1.345, 15.632], [6.821, 5.36, 15.806], [12.628, 7.399, 16.743], [5.678, 3.378, 16.702], [6.807, 1.368, 16.735], [4.567, 5.425, 16.683], [8.65, 3.59, 17.289], [6.314, 7.887, 17.385], [2.708, 3.16, 17.308], [9.72, 6.9, 17.378], [8.471, 0.988, 19.359], [6.187, 4.945, 19.046], [5.035, 1.722, 19.257], [12.254, 5.757, 19.334], [10.377, 3.284, 19.788], [8.008, 7.343, 19.81], [9.204, 5.304, 19.642], [2.254, 1.312, 20.168], [10.356, 7.316, 20.652], [3.357, 3.308, 20.944], [8.061, 3.314, 20.703], [5.616, 7.333, 20.821]]}, "structure_relaxed_in_r2scan": {"lattice_angstrom": [[9.23, 0.0, 0.0], [4.615, 7.993, 0.0], [-3.786, -1.939, 37.575]], "species": ["Ni", "Ni", "Ni", "Ni", "La", "La", "La", "La", "La", "La", "La", "La", "Si", "Ni", "Ni", "Ni", "Ni", "Ni", "Si", "Si", "Si", "Si", "Si", "Si", "Si", "Si", "Si", "C", "C", "C", "C", "C", "C", "C", "C", "C", "Si", "Si", "Si", "Si", "Si", "Si", "Si", "Si", "Si", "C", "C", "C", "C", "C", "C", "C", "C", "C", "Si", "Si", "Si", "Si", "Si", "Si", "Si", "Si", "Si", "C", "C", "C", "C", "C", "C", "C", "C", "C", "Si", "Si", "Si", "Si", "Si", "Si", "Si", "Si", "Si", "C", "C", "C", "C", "C", "C", "C", "C", "C", "Si", "Si", "Si", "Si", "Si", "Si", "Si", "Si", "Si", "C", "C", "C", "C", "C", "C", "C", "C", "C", "Si", "Si", "Si", "Si", "Si", "Si", "Si", "Si", "Si", "C", "C", "C", "C", "C", "C", "C", "C", "C", "Si", "Si", "Si", "Si", "Si", "Si", "Si", "Si", "Si", "C", "C", "C", "C", "C", "C", "C", "C", "C", "Si", "Si", "Si", "Si", "Si", "Si", "Si", "Si", "Si", "C", "C", "C", "C", "C", "C", "C", "C", "C", "Ni", "Si", "Si", "Si", "Si", "Si", "Si", "Si", "Si", "Si", "Ni", "Ni", "Ni", "Ni", "Ni", "Ni", "Ni", "Ni", "La", "La", "La", "La", "La", "La", "La", "La", "Ni", "Ni", "Ni", "Ni", "Ni", "Ni", "Ni", "Ni", "Ni", "Ni", "Ni", "Ni", "La", "La", "La", "La", "La", "La", "La", "La", "Ni", "Ni", "Ni", "Ni", "Ni", "Ni", "Ni", "Ni"], "cartesian_positions_angstrom": [[9.46, 5.28, -15.956], [10.688, 3.277, -15.882], [2.543, 1.267, -15.625], [8.288, 7.255, -15.616], [11.234, 7.678, -15.43], [5.231, 6.864, -15.243], [4.382, 3.625, -14.818], [7.962, 2.873, -14.78], [10.909, 5.16, -13.484], [1.394, 1.287, -12.99], [7.645, 5.945, -13.008], [4.762, 0.91, -12.936], [12.518, 7.594, -12.754], [7.609, 1.767, -12.315], [4.883, 5.985, -12.225], [6.043, 3.657, -11.97], [3.313, 3.534, -11.918], [9.119, 3.622, -11.84], [9.235, 7.06, -10.502], [6.122, 7.09, -10.476], [12.298, 7.121, -10.398], [3.09, 1.775, -10.421], [6.203, 1.824, -10.375], [9.135, 1.804, -10.351], [10.758, 4.41, -10.391], [7.655, 4.442, -10.317], [4.626, 4.486, -10.33], [1.501, 0.902, -9.861], [4.641, 0.876, -9.845], [7.672, 6.233, -9.8], [10.773, 6.201, -9.793], [4.594, 6.249, -9.722], [3.079, 3.547, -9.73], [7.669, 0.876, -9.685], [9.208, 3.557, -9.682], [6.137, 3.568, -9.681], [4.624, 0.887, -7.918], [1.521, 0.899, -7.917], [7.683, 6.228, -7.897], [10.767, 6.216, -7.891], [4.607, 6.23, -7.847], [3.078, 3.556, -7.857], [7.681, 0.894, -7.826], [9.22, 3.563, -7.829], [6.142, 3.562, -7.818], [3.069, 0.016, -7.293], [9.222, 5.345, -7.25], [10.755, 7.989, -7.247], [1.535, 2.665, -7.252], [0.002, 0.012, -7.238], [4.608, 2.655, -7.244], [12.3, 5.332, -7.238], [6.15, 5.345, -7.237], [7.682, 2.672, -7.216], [0.002, 0.006, -5.346], [1.537, 2.663, -5.352], [3.072, 5.332, -5.347], [3.073, 0.008, -5.373], [4.61, 2.66, -5.348], [6.152, 5.338, -5.345], [6.144, -0.001, -5.352], [7.687, 2.669, -5.333], [9.226, 5.339, -5.353], [7.687, 0.888, -4.718], [9.23, 3.558, -4.72], [10.765, 6.219, -4.717], [1.54, 0.89, -4.721], [3.074, 3.554, -4.72], [4.612, 6.222, -4.718], [4.609, 0.887, -4.722], [6.147, 3.557, -4.716], [7.689, 6.227, -4.723], [7.692, 0.888, -2.831], [9.23, 3.553, -2.831], [10.768, 6.217, -2.831], [1.538, 0.888, -2.831], [3.077, 3.553, -2.831], [4.615, 6.217, -2.831], [4.615, 0.888, -2.831], [6.153, 3.553, -2.831], [7.692, 6.217, -2.831], [6.153, 1.776, -2.204], [7.692, 4.441, -2.204], [9.23, 7.105, -2.204], [9.23, 1.776, -2.204], [10.768, 4.441, -2.204], [12.307, 7.105, -2.204], [3.077, 1.776, -2.204], [4.615, 4.441, -2.204], [6.153, 7.105, -2.204], [6.153, 1.776, -0.317], [7.692, 4.441, -0.317], [9.23, 7.105, -0.317], [9.23, 1.776, -0.317], [10.768, 4.441, -0.317], [12.307, 7.105, -0.317], [3.077, 1.776, -0.317], [4.615, 4.441, -0.317], [6.153, 7.105, -0.317], [0.0, 0.0, 0.307], [1.538, 2.664, 0.307], [3.077, 5.329, 0.307], [3.077, 0.0, 0.307], [4.615, 2.664, 0.307], [6.153, 5.329, 0.307], [6.153, 0.0, 0.307], [7.692, 2.664, 0.307], [9.23, 5.329, 0.307], [0.0, 0.0, 2.2], [1.538, 2.664, 2.2], [3.077, 5.329, 2.2], [3.077, 0.0, 2.2], [4.615, 2.664, 2.2], [6.153, 5.329, 2.2], [6.153, 0.0, 2.2], [7.692, 2.664, 2.2], [9.23, 5.329, 2.2], [6.153, 1.776, 2.831], [7.692, 4.441, 2.831], [9.23, 7.105, 2.831], [9.23, 1.776, 2.831], [10.768, 4.441, 2.831], [12.307, 7.105, 2.831], [3.077, 1.776, 2.831], [4.615, 4.441, 2.831], [6.153, 7.105, 2.831], [6.144, 1.778, 4.701], [7.693, 4.442, 4.72], [9.229, 7.099, 4.713], [9.238, 1.781, 4.71], [10.772, 4.436, 4.721], [12.31, 7.098, 4.705], [3.076, 1.78, 4.722], [4.611, 4.441, 4.721], [6.15, 7.11, 4.727], [7.69, 0.891, 5.273], [9.236, 3.551, 5.355], [10.774, 6.212, 5.333], [1.546, 0.899, 5.372], [3.075, 3.552, 5.371], [4.616, 6.211, 5.36], [4.606, 0.878, 5.333], [6.15, 3.556, 5.33], [7.686, 6.223, 5.35], [7.677, 0.897, 7.115], [6.151, 3.554, 7.211], [4.612, 0.866, 7.214], [10.779, 6.212, 7.215], [9.218, 3.556, 7.252], [7.674, 6.215, 7.239], [4.613, 6.21, 7.263], [3.08, 3.555, 7.28], [1.517, 0.895, 7.281], [9.178, 0.011, 7.774], [6.175, 0.001, 7.767], [4.636, 2.636, 7.822], [7.673, 2.648, 7.785], [9.229, 5.349, 7.827], [12.308, 5.336, 7.896], [6.157, 5.313, 7.898], [7.696, 7.984, 7.934], [10.759, 2.706, 7.966], [2.182, 1.365, 9.564], [9.066, 0.274, 9.61], [6.373, 0.252, 9.612], [4.763, 2.391, 9.678], [7.512, 2.363, 9.65], [9.236, 5.428, 9.718], [12.196, 5.342, 9.794], [6.333, 5.314, 9.812], [7.841, 7.448, 9.889], [10.56, 3.337, 9.935], [5.881, 7.354, 10.986], [3.308, 3.37, 10.99], [8.527, 3.751, 10.96], [9.81, 7.161, 11.038], [12.349, 7.17, 11.106], [6.082, 3.468, 11.148], [4.626, 5.349, 11.424], [6.562, 1.224, 11.872], [9.6, 1.62, 12.3], [3.799, 1.126, 12.393], [10.804, 4.996, 12.564], [7.552, 5.79, 12.605], [4.971, 6.988, 14.303], [7.365, 3.023, 14.314], [10.859, 7.798, 14.296], [4.1, 3.743, 14.304], [2.205, 1.379, 14.996], [9.145, 5.375, 15.169], [10.341, 3.382, 15.028], [7.942, 7.375, 15.124], [11.518, 5.399, 15.829], [4.487, 1.403, 15.903], [9.11, 1.354, 15.79], [6.796, 5.354, 15.886], [12.63, 7.396, 16.8], [5.644, 3.366, 16.803], [6.814, 1.372, 16.756], [4.531, 5.4, 16.798], [8.6, 3.664, 17.383], [6.316, 7.76, 17.41], [2.71, 3.062, 17.397], [9.722, 6.99, 17.406], [8.567, 1.006, 19.483], [6.167, 4.977, 19.287], [5.066, 1.693, 19.439], [12.161, 5.738, 19.47], [10.361, 3.307, 19.981], [7.992, 7.373, 19.952], [9.177, 5.327, 19.814], [2.252, 1.333, 20.381], [10.348, 7.319, 20.846], [3.334, 3.34, 21.11], [8.032, 3.318, 20.796], [5.659, 7.348, 21.024]]}}], "notes_on_the_results": {"notes": ["the search could add or remove atoms at the chemical potentials given, as if from a reservoir, and the interface energy includes what that gained; had the two crystals been their only source, with pure elements left over, the same cells would give 1.30 J/m², or less if those elements reacted in turn"]}, "run_times": ["structure search with the learned potential PET-MAD (216 atoms): 821 s on 16 vCPUs (AMD EPYC).", "r²SCAN relaxation in our DFT code (216 atoms): 498 s on 16 vCPUs (Intel Xeon).", "r²SCAN single point in our DFT code (216 atoms): 3,314 s on 16 vCPUs (Intel Xeon)."]}